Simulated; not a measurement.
{"formula": "ReB4", "space_group": "P6_3/mmc", "property": "relaxed structure and ground state", "method": {"name": "r²SCAN0", "program": "dft", "in_general": "The crystal is relaxed with density functional theory in a plane-wave PAW code, using r²SCAN0, a hybrid of r²SCAN with a quarter of exact exchange, with spin. DFT starts from a learned potential's guess (PET-MAD or PET-OMat) where that lies near the starting structure, and from the starting structure too where the guess goes far. A few collinear magnetic orders are tried wherever a moment survives, and the relaxation keeps the starting symmetry unless such an order lowers it. All this is at 0 K, for perfectly ordered crystals, without zero-point energy, spin–orbit coupling, a Hubbard U or long-range dispersion forces. Here r²SCAN relaxes each crystal first and searches its magnetic orders. r²SCAN0 then relaxes it again on a coarser k-mesh, and its energy is corrected to the usual mesh by the change that r²SCAN shows between the two. In HSE06, where we tested it, that leaves an error of about 2 meV per atom in an insulator, and up to 20 in a metal. Where both functionals give a crystal no moments and a gap of over 0.15 eV, and r²SCAN shows that the coarser mesh displaces its structure, that is corrected in the same way."}, "notes": ["r²SCAN0 began from r²SCAN's result, and ran on a coarser k-mesh. Its energy is corrected to the usual mesh by the change that r²SCAN shows between the two, which in a metal leaves it uncertain by 5 to 20 meV per atom."], "values": {"volume_Å3_per_atom": 7.87, "density_g_per_cm3": 9.68, "formation_energy_eV_per_atom": -0.233, "band_gap_eV": 0.0, "magnetic_order": "none"}, "structure": {"cell": {"a": 2.909, "c": 10.744}, "sites": [["Re", "2c", "1/3", "2/3", 0.25], ["B", "4f", "1/3", "2/3", 0.0416], ["B", "4f", "1/3", "2/3", 0.616]], "relaxed_in": "r²SCAN0", "starting_structure": "a guess, made by putting its elements into the structure of WB4 from the Open Quantum Materials Database", "before_relaxation": {"space_group": "P6_3/mmc", "cell": {"a": 2.951, "c": 10.999}, "sites": [["Re", "2c", "1/3", "2/3", 0.25], ["B", "4f", "1/3", "2/3", 0.0454], ["B", "4f", "1/3", "2/3", 0.6109]]}}, "notes_on_the_results": {"notes": ["Relaxed ReB₄: space group P6_3/mmc, 10 atoms in the primitive cell, 7.87 Å³ per atom, 9.68 g/cm³", "Neighbours: Re has 8 B (6 at 2.21 and 2 at 2.24 Å) and 6 Re at 2.91 Å. B1 has 7 B (1 at 1.69, 3 at 1.86 and 3 at 1.90 Å) and 1 Re at 2.24 Å. B2 has 4 B (1 at 1.69 and 3 at 1.86 Å) and 3 Re at 2.21 Å.", "Formation energy: −0.233 eV per atom, from hcp Re (space group P6_3/mmc) and α-rhombohedral B (space group R-3m).", "Magnetism: no moments. No lower state with moments came from a search in r²SCAN, or from a start with high spins in r²SCAN0.", "r²SCAN had relaxed the crystal to 8.01 Å³ per atom.", "Band gap (r²SCAN0): none, so it is a metal."]}, "run_times": {"this_calculation": ["The learned potential PET-MAD, first guess at the structure, which DFT may not use (10 atoms): 10 s on 4 vCPUs (AMD EPYC).", "r²SCAN single point, 6 runs (10 atoms): from 3 s (243 k-points) to 10 s (576 k-points, spin-polarised, light settings) on 4 vCPUs (AMD EPYC), summing to 40 s.", "r²SCAN relaxation (10 atoms, 676 k-points, 6 steps): 6 s on 4 vCPUs (AMD EPYC).", "r²SCAN relaxation (10 atoms, 1,445 k-points, 5 steps): 6 s on 16 vCPUs (AMD EPYC).", "r²SCAN0 single point, 3 runs (10 atoms, 243 k-points): from 20 s to 90 s (spin-polarised) on 16 vCPUs, summing to 2.4 min.", "r²SCAN0 relaxation (10 atoms, 243 k-points, 5 steps): 70 s on 16 vCPUs (AMD EPYC).", "Together these used 62 vCPU-minutes."]}}